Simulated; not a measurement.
{"formula": "Sr2SnS3", "space_group": "Immm", "property": "band gap", "method": {"name": "HSE06, without phonons or spin–orbit coupling, but for the values that name the coupling", "program": "dft", "known_error": "In our tests on 150 semiconductors to which it gave 1 to 4 eV, HSE06 missed the measured gap by 0.3 eV on average, and was up to about 1 eV too narrow in ionic ones."}, "notes": ["The change that spin–orbit coupling makes to the gap is from HSE06 made self-consistent with it.", "Coordinates of k are in the reciprocal axes of the conventional cell."], "caution": "The crystal's structure or ground state is in some doubt; see the notes after the results.", "structure": {"cell": {"a": 4.213, "b": 5.943, "c": 12.659}, "sites": [["Sr", "4i", 0, 0, 0.3344], ["Sn", "2a", 0, 0, 0], ["S", "2d", 0.5, 0, 0.5], ["S", "4j", 0.5, 0, 0.1649]], "relaxed_in": "r²SCAN+rVV10", "starting_structure": "a calculated one from the Alexandria database"}, "values": {"band_gap_eV": 2.06, "gap_type": "indirect", "valence_top_at": "zone-boundary point k = (0, 0.5, 0.5)", "conduction_bottom_at": "zone-boundary point k = (0.5, 0.5, 0)", "least_direct_gap_eV": 2.19, "least_direct_gap_at": "zone-boundary point k = (0.5, 0.5, 0)", "band_gap_with_spin_orbit_eV": 2.02, "least_direct_gap_with_spin_orbit_eV": 2.12}, "ground_state": {"method": "r²SCAN+rVV10", "program": "dft", "energy_above_hull_meV_per_atom": 53, "band_gap_eV": 1.7, "band_gap_with_spin_orbit_eV": 1.66, "magnetic_order": "none"}, "notes_on_the_results": {"notes": ["The remaining notes are on the crystal's structure and ground state.", "Another structure of this formula, one from Alexandria in space group C2/c, lies 10 meV per atom below the crystal."]}, "run_times": {"this_property": ["HSE06 single point with band energies, 2 runs (6 atoms, bands at 1 k-point): 8 s (72 k-points) and 8 s (32 k-points) on 16 vCPUs (AMD EPYC).", "HSE06+SOC single point with band energies (6 atoms, 32 k-points, bands at 1 k-point): 28 s on 16 vCPUs (AMD EPYC).", "Together these used 12 vCPU-minutes."]}}